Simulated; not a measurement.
{"formula": "Pb3ZrTi2O9", "space_group": "Cm", "property": "electronic permittivity and Born charges", "method": {"name": "HSE06 perturbation theory, with the ions held, on the structure from r²SCAN", "program": "dft", "known_error": "In our tests of HSE06 on 19 crystals without moments, the electronic permittivity was typically 2% from the measured one, and at worst 35% too low."}, "notes": ["The indices and the reflectance, at normal incidence, hold well below the gap and above the vibrations, and the polarisability is by Clausius and Mossotti's relation. A single permittivity is a mean over directions, and the single index and the reflectance follow from the mean electronic permittivity. The principal indices are listed lowest first, and the birefringence is their spread.", "Tensors have x along a and y in the plane of a and b, and a Born tensor is that of the atom at its site's listed position, with a row for each direction of the field. An element's sites are numbered in the structure's order.", "The structure's stability wasn't tested in HSE06.", "The values leave out spin–orbit coupling.", "The remaining notes are on the crystal's structure and ground state.", "The gap in r²SCAN is typically 20 to 30% too narrow, by our tests."], "structure": {"cell": {"a": 10.277, "b": 5.603, "c": 7.035, "beta": 85.87}, "sites": [["Pb", "2a", 0, 0, 0], ["Pb", "2a", 0.3346, 0, 0.3257], ["Pb", "2a", 0.6577, 0, 0.6918], ["Zr", "2a", 0.976, 0, 0.4957], ["Ti", "2a", 0.3055, 0, 0.8242], ["Ti", "2a", 0.6511, 0, 0.1651], ["O", "2a", 0.1192, 0, 0.6615], ["O", "2a", 0.4409, 0, -0.0332], ["O", "2a", 0.7878, 0, 0.3039], ["O", "4b", 0.0345, 0.2623, 0.297], ["O", "4b", 0.1962, 0.2527, -0.0254], ["O", "4b", 0.358, 0.2449, 0.6414]], "relaxed_in": "r²SCAN", "starting_structure": "a calculated one from the Materials Project"}, "values": {"electronic_permittivity": 5.55, "refractive_index": 2.36, "principal_refractive_indices": [2.322, 2.372, 2.374], "birefringence": 0.052, "reflectance_below_the_gap": 0.163, "electronic_polarisability_Å3_per_formula_unit": 29.1, "electronic_permittivity_tensor": [[5.4, 0, -0.04], [0, 5.63, 0], [-0.04, 0, 5.63]], "born_charges_e": [{"site": "Pb1", "mean": 3.5, "tensor": [[3.33, 0, -0.3], [0, 3.7, 0], [-0.21, 0, 3.47]]}, {"site": "Pb2", "mean": 3.57, "tensor": [[3.31, 0, -0.11], [0, 3.53, 0], [-0.23, 0, 3.88]]}, {"site": "Pb3", "mean": 3.49, "tensor": [[3.27, 0, -0.26], [0, 3.84, 0], [-0.2, 0, 3.34]]}, {"site": "Zr", "mean": 5.84, "tensor": [[5.52, 0, 0.04], [0, 5.79, 0], [0.09, 0, 6.2]]}, {"site": "Ti1", "mean": 5.47, "tensor": [[5.15, 0, 0.17], [0, 5.7, 0], [0.13, 0, 5.57]]}, {"site": "Ti2", "mean": 5.33, "tensor": [[5.19, 0, -0.19], [0, 5.41, 0], [-0.22, 0, 5.39]]}, {"site": "O1", "mean": -2.97, "tensor": [[-3.36, 0, -0.96], [0, -2.34, 0], [-0.98, 0, -3.21]]}, {"site": "O2", "mean": -2.81, "tensor": [[-3.49, 0, -0.97], [0, -1.97, 0], [-1.04, 0, -2.98]]}, {"site": "O3", "mean": -2.82, "tensor": [[-3.7, 0, -1.19], [0, -2.03, 0], [-1.26, 0, -2.72]]}, {"site": "O4", "mean": -3.11, "tensor": [[-2.74, -0.48, 0.72], [-0.46, -3.49, 0.8], [0.69, 0.85, -3.11]]}, {"site": "O5", "mean": -3.07, "tensor": [[-2.38, 0.36, 0.53], [0.35, -3.67, -0.89], [0.51, -0.91, -3.17]]}, {"site": "O6", "mean": -3.11, "tensor": [[-2.49, -0.39, 0.64], [-0.49, -3.64, 1.0], [0.76, 0.96, -3.2]]}]}, "ground_state": {"method": "r²SCAN", "program": "dft", "energy_above_hull_meV_per_atom": 20, "magnetic_order": "none"}, "run_times": {"this_property": ["HSE06 single point (15 atoms, 18 k-points): 11 s on 16 vCPUs (AMD EPYC).", "HSE06 DFPT permittivity and Born charges with their ground state (15 atoms, 18 k-points, further k-points of its own for the field's response): 67 s on 16 vCPUs (AMD EPYC).", "Together these used 21 vCPU-minutes."]}}